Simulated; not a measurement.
{"formula": "BiPdTeO6", "space_group": "P-31c", "property": "lattice thermal conductivity", "of": {"temperature_K": 300}, "method": {"name": "harmonic phonons by finite displacements in r²SCAN", "program": "Our DFT code for the forces and phonopy 4.13 for the interpolation, with our own scripts for the force constants and sums", "known_error": "In our tests of r²SCAN, 11 of 136 crystals with a measured structure had an imaginary mode, and in 7 crystals whose lowest mode was at 20i to 73i cm⁻¹, VASP's lay within 9 cm⁻¹ of it."}, "notes": ["Its magnetic state has less symmetry than its space group, as has any distortion that comes with it, which can split modes, and where it makes two kinds of one named point, the softer is listed.", "The vibrations are calculated without spin–orbit coupling, which can shift them with such heavy atoms.", "The remaining notes are on the crystal's structure and ground state.", "r²SCAN can choose the wrong magnetic order, or give one to a crystal that really has none."], "caution": "Some of these results are doubtful; see the notes after them.", "values": {"conductivity_W_per_m_K": null}, "structure": {"cell": {"a": 5.308, "c": 9.894}, "sites": [["Bi", "2b", 0, 0, 0], ["Pd", "2c", "1/3", "2/3", 0.25], ["Te", "2d", "2/3", "1/3", 0.25], ["O", "12i", 0.0218, 0.3739, 0.6398]], "relaxed_in": "r²SCAN", "starting_structure": "a calculated one from the Alexandria database"}, "ground_state": {"method": "r²SCAN", "program": "our DFT code", "energy_above_hull_meV_per_atom": 7, "magnetic_order": "antiferromagnetic"}, "notes_on_the_results": {"notes": ["No conductivity was calculated, since the Boltzmann equation needs every phonon to be real.", "There are imaginary modes at 6 of the 6 wavevectors that were calculated. The lowest calculated mode is 230i cm⁻¹ at Γ. It has 93% of its kinetic energy on O. O moves furthest. So the crystal would distort at 0 K, unless zero-point motion prevents it. Heat can make such a structure stable, which harmonic phonons can't show.", "The remaining notes are on the crystal's structure and ground state.", "A distortion to a lower symmetry strains the crystal by up to 1.9% and shifts atoms by up to 0.06 Å, which is averaged out in the structure that is given.", "Without a U, the gap in r²SCAN of a compound with moments on an open d shell can be several times too narrow."]}, "run_times": {"this_property": ["Our DFT code, r²SCAN single point, 134 runs (spin-polarised): from 33 s (18 atoms, 256 k-points) to 2.5 min (36 atoms, 128 k-points) on 16 vCPUs, summing to 3.9 h.", "Our DFT code, PBEsol+U single point, 8 runs (18 atoms, spin-polarised): from 13 s (24 k-points, light settings) to 25 s (48 k-points) on 4 vCPUs (AMD EPYC), summing to 2.5 min.", "Our DFT code, PBEsol+U single point (18 atoms, 192 k-points, spin-polarised): 24 s on 16 vCPUs (AMD EPYC).", "Our DFT code, PBEsol+U search for the lowest filling of the orbitals, 2 runs (18 atoms, 12 k-points, spin-polarised, light settings): 9 to 11 s each on 4 vCPUs (AMD EPYC).", "Our DFT code, PBEsol+U relaxation, 2 runs (18 atoms, spin-polarised): 26 s (160 k-points, 2 steps) and 37 s (75 k-points, 9 steps) on 16 vCPUs (AMD EPYC).", "Our DFT code, PBEsol+U single point with band energies, 2 runs (18 atoms, 160 k-points, spin-polarised): 27 s (bands at 15 k-points) and 41 s (bands at 162 k-points) on 16 vCPUs (AMD EPYC).", "Our DFT code, PBEsol+U DFPT permittivity and Born charges with their ground state (18 atoms, 160 k-points, further k-points of its own for the field's response, spin-polarised): 2.6 min on 16 vCPUs (AMD EPYC).", "phonopy, phonon spectrum and thermal properties from given force constants (18 atoms): 9 s on 4 vCPUs (AMD EPYC).", "phonopy, phonon density of states from given force constants (18 atoms): 5 s on 4 vCPUs (AMD EPYC).", "Together these used 65 vCPU-hours."]}}